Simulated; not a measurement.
{"formula": "Sr2YFe2GaO7", "space_group": "Cc", "property": "refractive index and optical absorption", "method": {"name": "r²SCAN+U by independent particles, moved to HSE06's gap, without excitons, local fields, phonons or spin–orbit coupling", "program": "dft", "known_error": "We have no test on magnets, and in our tests on 54 other crystals with direct gaps over 1.2 eV, it missed the refractive index measured below the gap by 3% on average."}, "notes": ["In a magnet one shift for all transitions is crude, and those within an ion's own shell, which colour many such crystals, are missing.", "The onsets share the error of HSE06's gap. In our tests on 44 magnetic insulators of 3d metals, HSE06 missed the measured gap, mostly an edge of absorption, by 0.7 eV on average, and was usually too wide.", "The remaining notes are on the crystal's structure and ground state.", "In our tests on oxides, the gap in r²SCAN with a U missed measured ones by 0.5 eV on average, and was about as often too wide as too narrow.", "r²SCAN+U can choose the wrong magnetic order, or give one to a crystal that really has none."], "caution": "The crystal's structure or ground state is in some doubt; see the notes after the results.", "structure": {"cell": {"a": 22.639, "b": 5.846, "c": 5.566, "beta": 101.95}, "sites": [["Sr", "4a", 0, 0.2157, 0], ["Sr", "4a", 0.1926, 0.2241, 0.1622], ["Y", "4a", 0.3453, 0.2898, 0.3293], ["Fe", "4a", 0.2658, 0.2416, 0.7376], ["Fe", "4a", 0.4265, 0.224, 0.933], ["Ga", "4a", 0.0956, 0.3244, 0.5621], ["O", "4a", 0.0232, 0.189, 0.5641], ["O", "4a", 0.0959, 0.3953, 0.2305], ["O", "4a", 0.1678, 0.1876, 0.6875], ["O", "4a", 0.2788, 0.4519, 0.0165], ["O", "4a", 0.2801, 0.0577, 0.4656], ["O", "4a", 0.4086, 0.4404, 0.6599], ["O", "4a", 0.4174, 0.0665, 0.2325]], "relaxed_in": "r²SCAN+U (U = 2.5 eV on Fe)", "starting_structure": "a calculated one from the Materials Project"}, "values": {"refractive_index_at_long_wavelengths": 1.96, "electronic_permittivity": 3.84, "refractive_index_at_589_nm": 2.02, "refractive_index_at_589_nm_by_polarisation": {"along b": 2.01, "at 23° from c": 2.01, "at 11° from a": 2.04}, "birefringence_at_long_wavelengths": 0.028, "birefringence_at_589_nm": 0.029, "abbe_number": null, "onset_of_direct_absorption_at_1_per_μm_eV": 3.2, "onset_above_band_gap_eV": 0.95, "onset_of_direct_absorption_at_10_per_μm_eV": 4.59, "direct_absorption_at_589_nm_per_μm": 0, "efficiency_of_an_ideal_solar_cell_0.5_μm_thick_by_direct_absorption_percent": 5.9}, "ground_state": {"method": "r²SCAN+U", "program": "dft", "energy_above_hull_meV_per_atom": 59, "magnetic_order": "antiferromagnetic"}, "notes_on_the_results": {"notes": ["Every transition is moved up by 0.49 eV, which makes the least direct gap 2.36 eV, as in HSE06. The band gap in HSE06 is 2.25 eV, and without phonons nothing is absorbed between the two.", "The transition across r²SCAN+U's least direct gap is weak: its Kane energy 2|p|²/m is 0.04 eV, as a mean over polarisations. That is summed over the 2 transitions within about 0.03 eV of the lowest. The first transition at that point whose mean Kane energy is 1 eV or more lies 1.93 eV higher.", "Direct absorption that is under 1 per μm, but can still matter in a thick piece, begins at the least direct gap of 2.36 eV.", "Some polarisation reaches 1 per μm at 3.12 eV, and at 3.25 eV all of them do, a spread of 0.12 eV. The first polarisation lies along b and the last perpendicular to the bc plane, 90° apart.", "The mean index rises by 0.0576 from 656 to 486 nm, for an Abbe number of 17.7, which doesn't count, since the crystal absorbs at or near those wavelengths.", "Sunlight (AM1.5G) offers 9.8 mA/cm² above the band gap of 2.25 eV, of which a film 500 nm thick on a mirror, with no reflection at its front, absorbs 3.3 by direct transitions. With only the radiative loss of a perfect absorber with that gap, a film's efficiency would be 5.9%.", "The remaining notes are on the crystal's structure and ground state.", "The crystal's relaxation moved far from the starting structure.", "The lowest calculated mixture of competing phases rests on the fitted energy of Fe, with which that metal's compounds are usually off by 0.1 eV for each of its atoms, and seldom by over 0.3. Alloys and other metal-rich compounds of Fe are left out in r²SCAN+U, and one of them might lower the mixture."]}, "run_times": {"this_property": ["HSE06 single point with band energies (52 atoms, 12 k-points, bands at 7 k-points, spin-polarised): 2.5 min on 32 vCPUs (AMD EPYC).", "r²SCAN+U single point with independent-particle optics (52 atoms, 60 k-points, 30-point k-mesh for the optics, 490 bands, k·p interpolation between the k-points, spin-polarised): 6.4 min on 16 vCPUs (AMD EPYC).", "r²SCAN+U single point with independent-particle optics (52 atoms, 60 k-points, 1 k-point for the optics, 173 empty bands, spin-polarised): 11 min on 16 vCPUs (AMD EPYC).", "Together these used 6.1 vCPU-hours."]}}